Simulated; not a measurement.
{"formula": "CrMnRuGe", "space_group": "F-43m", "property": "orbital make-up of the electronic states", "method": {"name": "r²SCAN, with Löwdin's projections of the states", "program": "our DFT code", "known_error": "In our tests on 61 crystals, our DFT code and VASP agreed within 0.05 eV on a centre and 1 point on a share nine times in ten, but another choice of orbitals often changes a share by 10 to 60% of itself, and typically moves a centre by 0.1 eV, or by 0.3 for an early metal's d and 0.7 for a metal's p."}, "notes": ["Our DFT code projects the states on free atoms' orbitals, made orthogonal by Löwdin's method, and our own script averages over energy, so counts and shares are approximate.", "A shell's centre is the mean energy of the middle 80% of its filled states, over all its element's atoms, and its marks are the means around their 10% and 90% points. Its count includes its share of the bonds, so a formally empty shell has one too.", "Energies are from the Fermi level, and states are counted down to −12 eV, or −17 for Cr 3d, Ge 4s and Ge 4p. A shell may have gaps between its marks, so its centre is a mean and needn't be a level. Weight in a distant band can pull a mark far out, and the centre too.", "Densities of states are of both spins, and are converged to about 5%, except beside narrow peaks and in dips. Those at the Fermi level are averaged over about 0.1 eV, so beside a steep edge they take in its tail.", "The rest of the states lies in shells that aren't named, such as most elements' outer s, or in no orbital, as between the atoms. Most metals' empty p shells aren't projected on, so their neighbours' counts and shares take in part of that weight.", "The remaining notes are on the crystal's structure and ground state.", "r²SCAN can give a metal moments that are too large, or that the real one lacks, and can choose the wrong order."], "structure": {"cell": {"a": 5.999}, "sites": [["Cr", "4a", 0, 0, 0], ["Mn", "4c", 0.25, 0.25, 0.25], ["Ru", "4b", 0.5, 0.5, 0.5], ["Ge", "4d", 0.75, 0.75, 0.75]], "relaxed_in": "r²SCAN", "starting_structure": "a calculated one from the Open Quantum Materials Database"}, "values": {"filled_shells": {"Cr 3d": {"electrons_per_atom": 5.1, "centre_eV": -2.44, "lower_mark_eV": -4.8, "upper_mark_eV": -0.9}, "Mn 3d": {"electrons_per_atom": 5.6, "centre_eV": -2.88, "lower_mark_eV": -4.7, "upper_mark_eV": -1.1}, "Ru 4d": {"electrons_per_atom": 7.6, "centre_eV": -2.71, "lower_mark_eV": -5.2, "upper_mark_eV": -0.9}, "Ge 4s": {"electrons_per_atom": 1.4, "centre_eV": -9.9, "lower_mark_eV": -10.9, "upper_mark_eV": -4.7}, "Ge 4p": {"electrons_per_atom": 3.1, "centre_eV": -4.36, "lower_mark_eV": -6.3, "upper_mark_eV": -1.4}}, "states_at_the_fermi_level_per_eV_per_atom": 0.47, "mean_states_per_eV_per_atom_in_ranges_from_the_fermi_level": {"−1.5 to 0 eV": 0.75, "−0.3 to 0 eV": 0.63, "0 to 0.3 eV": 0.34, "0 to 1.5 eV": 0.6}, "shares_at_the_fermi_level_percent": {"Ru 4d": 39, "Cr 3d": 30, "Mn 3d": 14, "Ge 4p": 8, "Ge 4s": 1, "the rest": 8}, "states_at_the_fermi_level_per_eV_per_atom_of_its_element": {"Cr 3d": 0.57, "Mn 3d": 0.26, "Ru 4d": 0.74, "Ge 4s": 0.024, "Ge 4p": 0.14}}, "ground_state": {"method": "r²SCAN", "program": "our DFT code", "energy_above_hull_meV_per_atom": 0, "magnetic_order": "ferrimagnetic"}, "notes_on_the_results": {"notes": ["Within 1.5 eV of the Fermi level the density of states, per eV and atom and averaged over about 0.1 eV, is highest (1.82) at −1.45 eV. Within 1.5 eV of the Fermi level it is lowest (0.18) at +0.60 eV."]}, "run_times": {"this_property": ["Our DFT code, r²SCAN single point with density of states (4 atoms, 10×10×10 k-mesh, 19×19×19 k-mesh for the density of states, spin-polarised): 52 s on 4 vCPUs (AMD EPYC)."]}}